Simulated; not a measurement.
{"series": "The ions of TiCp₂₋ₙBrₙ, in the gas", "what_changes": "the number of Cp ligands that Br replaces, n", "about": "These values are gathered from the members' own records, and the series may have further members that aren't given here. A pair of members is compared in the methods that have both. The methods disagree on it if two put it in opposite orders, each by more than any stated margin, and it's otherwise too close to tell if one is within that margin. Signs are counted likewise. A percentage is null where the mean size is within the margin. Agreement between methods doesn't show that they're right.", "quantities": [{"quantity": "the vertical ionisation energy, in eV", "methods_and_checks": ["Single points in PySCF, in a triple-zeta basis with diffuse functions (quadruple zeta for CCSD(T)), on ωB97X-D3(BJ) structures, with a shared spin–orbit shift and, unless the value is vertical, zero-point energy. A member may never have been made. The check that follows covers only the members that are marked as within it. On 24 measured vertical ionisation energies of transition metals' compounds (d⁰ and d¹⁰ halides and oxides, metallocenes and two carbonyls), ωB97M-V is off by a mean of 0.22 eV (2.3%), which passes the limit of 5% that was set beforehand, as do its trends."], "members": [{"member": "TiCp2", "ωB97M-V": 5.93, "PBE0-D3(BJ)": 5.88, "r²SCAN-D4": 5.9, "B2GP-PLYP-D3(BJ)": 5.78}, {"member": "TiCpBr", "ωB97M-V": 6.94, "PBE0-D3(BJ)": 6.86, "r²SCAN-D4": 6.82, "B2GP-PLYP-D3(BJ)": 6.81, "CCSD(T)": 6.9}, {"member": "TiBr2", "note": "It's within the check.", "ωB97M-V": 8.42, "PBE0-D3(BJ)": 8.28, "r²SCAN-D4": 8.15, "B2GP-PLYP-D3(BJ)": 8.29, "CCSD(T)": 8.35}], "agreement": {"margin": 0.05, "all methods": {"on_each_member's_sign": {"agree": 3, "disagree": 0}, "on_each_pair's_order": {"agree": 3, "disagree": 0}}, "PBE0-D3(BJ) against ωB97M-V": {"on_each_member's_sign": {"agree": 3, "disagree": 0}, "on_each_pair's_order": {"agree": 3, "disagree": 0}, "mean_difference": -0.09, "mean_absolute_difference_as_percent_of_the_mean_size": 1.3, "mean_absolute_difference_in_changes_between_members_as_percent_of_their_mean_size": 3.6}, "r²SCAN-D4 against ωB97M-V": {"on_each_member's_sign": {"agree": 3, "disagree": 0}, "on_each_pair's_order": {"agree": 3, "disagree": 0}, "mean_difference": -0.14, "mean_absolute_difference_as_percent_of_the_mean_size": 2.0, "mean_absolute_difference_in_changes_between_members_as_percent_of_their_mean_size": 9.6}, "B2GP-PLYP-D3(BJ) against ωB97M-V": {"on_each_member's_sign": {"agree": 3, "disagree": 0}, "on_each_pair's_order": {"agree": 3, "disagree": 0}, "mean_difference": -0.137, "mean_absolute_difference_as_percent_of_the_mean_size": 1.9, "mean_absolute_difference_in_changes_between_members_as_percent_of_their_mean_size": 0.8}, "CCSD(T) against ωB97M-V": {"on_each_member's_sign": {"agree": 2, "disagree": 0}, "on_each_pair's_order": {"agree": 1, "disagree": 0}, "mean_difference": -0.055, "mean_absolute_difference_as_percent_of_the_mean_size": 0.7, "mean_absolute_difference_in_changes_between_members_as_percent_of_their_mean_size": 2.0}}}, {"quantity": "the adiabatic ionisation energy, in eV", "methods_and_checks": ["Single points in PySCF, in a triple-zeta basis with diffuse functions (quadruple zeta for CCSD(T)), on ωB97X-D3(BJ) structures, with a shared spin–orbit shift and, unless the value is vertical, zero-point energy. A member may never have been made. Each ion has the lowest form that any start reached. Other isomers weren't searched for, and may lie lower. The check that follows covers only the members that are marked as within it. On 23 measured adiabatic ionisation energies of transition metals' compounds (small oxides, carbonyls, Cp compounds and three monofluorides), ωB97M-V is off by a mean of 0.22 eV (2.9%), which passes the limit of 5% that was set beforehand, as do its trends."], "members": [{"member": "TiCp2", "ωB97M-V": 5.84, "PBE0-D3(BJ)": 5.75, "r²SCAN-D4": 5.73, "B2GP-PLYP-D3(BJ)": 5.68}, {"member": "TiCpBr", "ωB97M-V": 6.86, "PBE0-D3(BJ)": 6.78, "r²SCAN-D4": 6.75, "B2GP-PLYP-D3(BJ)": 6.75, "CCSD(T)": 6.81}, {"member": "TiBr2", "ωB97M-V": 8.11, "PBE0-D3(BJ)": 7.97, "r²SCAN-D4": 7.81, "B2GP-PLYP-D3(BJ)": 7.97, "CCSD(T)": 8.0}], "agreement": {"margin": 0.05, "all methods": {"on_each_member's_sign": {"agree": 3, "disagree": 0}, "on_each_pair's_order": {"agree": 3, "disagree": 0}}, "PBE0-D3(BJ) against ωB97M-V": {"on_each_member's_sign": {"agree": 3, "disagree": 0}, "on_each_pair's_order": {"agree": 3, "disagree": 0}, "mean_difference": -0.103, "mean_absolute_difference_as_percent_of_the_mean_size": 1.5, "mean_absolute_difference_in_changes_between_members_as_percent_of_their_mean_size": 2.6}, "r²SCAN-D4 against ωB97M-V": {"on_each_member's_sign": {"agree": 3, "disagree": 0}, "on_each_pair's_order": {"agree": 3, "disagree": 0}, "mean_difference": -0.173, "mean_absolute_difference_as_percent_of_the_mean_size": 2.5, "mean_absolute_difference_in_changes_between_members_as_percent_of_their_mean_size": 8.4}, "B2GP-PLYP-D3(BJ) against ωB97M-V": {"on_each_member's_sign": {"agree": 3, "disagree": 0}, "on_each_pair's_order": {"agree": 3, "disagree": 0}, "mean_difference": -0.137, "mean_absolute_difference_as_percent_of_the_mean_size": 2.0, "mean_absolute_difference_in_changes_between_members_as_percent_of_their_mean_size": 2.2}, "CCSD(T) against ωB97M-V": {"on_each_member's_sign": {"agree": 2, "disagree": 0}, "on_each_pair's_order": {"agree": 1, "disagree": 0}, "mean_difference": -0.08, "mean_absolute_difference_as_percent_of_the_mean_size": 1.1, "mean_absolute_difference_in_changes_between_members_as_percent_of_their_mean_size": 4.8}}}, {"quantity": "the adiabatic electron affinity, in eV", "methods_and_checks": ["Single points in PySCF, in a triple-zeta basis with diffuse functions (quadruple zeta for CCSD(T)), on ωB97X-D3(BJ) structures, with a shared spin–orbit shift and, unless the value is vertical, zero-point energy. A member may never have been made. Each ion has the lowest form that any start reached. Other isomers weren't searched for, and may lie lower. The check that follows covers only the members that are marked as within it. On 36 measured adiabatic electron affinities of transition metals' compounds (mostly oxides and carbonyls, with only two halides), ωB97M-V is off by a mean of 0.20 eV (9.8%), which passes the limit of 12% that was set beforehand, as do its trends."], "members": [{"member": "TiCp2", "note": "The lowest form found of TiCp2⁻ doesn't hold its electron in ωB97M-V."}, {"member": "TiCpBr", "note": "The doublet of TiCpBr⁻ lies too close to its quartet to be sure of its spin.", "ωB97M-V": 0.54, "PBE0-D3(BJ)": 0.69, "r²SCAN-D4": 0.79, "B2GP-PLYP-D3(BJ)": 0.58, "CCSD(T)": 0.61}, {"member": "TiBr2", "note": "The methods disagree on the spin of TiBr2⁻: in CCSD(T) the doublet, at the neutral's structure, is 0.09 eV below the relaxed quartet that is given, in electronic energy. The methods disagree on the spin of TiBr2⁻: the doublet is lower in ωB97M-V, by up to 0.08 eV. The relaxed TiBr2⁻ is taken as the quartet in every method.", "ωB97M-V": 1.41, "PBE0-D3(BJ)": 1.49, "r²SCAN-D4": 1.53, "B2GP-PLYP-D3(BJ)": 1.35, "CCSD(T)": 1.31}], "agreement": {"margin": 0.05, "all methods": {"on_each_member's_sign": {"agree": 2, "disagree": 0}, "on_each_pair's_order": {"agree": 1, "disagree": 0}}, "PBE0-D3(BJ) against ωB97M-V": {"on_each_member's_sign": {"agree": 2, "disagree": 0}, "on_each_pair's_order": {"agree": 1, "disagree": 0}, "mean_difference": 0.115, "mean_absolute_difference_as_percent_of_the_mean_size": 11.8, "mean_absolute_difference_in_changes_between_members_as_percent_of_their_mean_size": 8.0}, "r²SCAN-D4 against ωB97M-V": {"on_each_member's_sign": {"agree": 2, "disagree": 0}, "on_each_pair's_order": {"agree": 1, "disagree": 0}, "mean_difference": 0.185, "mean_absolute_difference_as_percent_of_the_mean_size": 19.0, "mean_absolute_difference_in_changes_between_members_as_percent_of_their_mean_size": 14.9}, "B2GP-PLYP-D3(BJ) against ωB97M-V": {"on_each_member's_sign": {"agree": 2, "disagree": 0}, "on_each_pair's_order": {"agree": 1, "disagree": 0}, "mean_difference": -0.01, "mean_absolute_difference_as_percent_of_the_mean_size": 5.1, "mean_absolute_difference_in_changes_between_members_as_percent_of_their_mean_size": 11.5}, "CCSD(T) against ωB97M-V": {"on_each_member's_sign": {"agree": 2, "disagree": 0}, "on_each_pair's_order": {"agree": 1, "disagree": 0}, "mean_difference": -0.015, "mean_absolute_difference_as_percent_of_the_mean_size": 8.7, "mean_absolute_difference_in_changes_between_members_as_percent_of_their_mean_size": 19.5}}}, {"quantity": "the peak of the total cross section for ionisation by electrons, in Å²", "methods_and_checks": ["The binary-encounter-Bethe (BEB) model, on PySCF's Hartree–Fock orbitals with its threshold moved to DFT's ionisation energy, or on G₀W₀'s levels from ωB97X-D3(BJ). Both have core potentials beyond Ne. On 1 measured peak cross section of a transition metal's compound, BEB on Hartree–Fock's levels is off by 0.30 Å² (2.0%), but that is too few to judge."], "members": [{"member": "TiCp2", "BEB on Hartree–Fock's levels": 25.7, "BEB on G₀W₀'s levels": 29.2}, {"member": "TiCpBr", "BEB on Hartree–Fock's levels": 18.2, "BEB on G₀W₀'s levels": 20.3}, {"member": "TiBr2", "BEB on Hartree–Fock's levels": 11.6, "BEB on G₀W₀'s levels": 12.7}], "agreement": {"BEB on G₀W₀'s levels against BEB on Hartree–Fock's levels": {"on_each_member's_sign": {"agree": 3, "disagree": 0}, "on_each_pair's_order": {"agree": 3, "disagree": 0}, "mean_difference": 2.23, "mean_absolute_difference_as_percent_of_the_mean_size": 12.1, "mean_absolute_difference_in_changes_between_members_as_percent_of_their_mean_size": 17.0}}}, {"quantity": "the mean static electronic polarisability, in Å³", "methods_and_checks": ["ωB97M-V without its VV10 term, in PySCF, with all electrons in x2c-TZVPPall and diffuse functions. The polarisability is the electronic part alone, from the dipole in small static fields. The check that follows covers only the members that are marked as within it. On 16 measured polarisabilities (of hydrides, halides, three metallocenes and OsO4), ωB97M-V is off by a mean of 0.31 Å³ (3.6%), which passes the limit of 6% that was set beforehand, as do its trends."], "members": [{"member": "TiCp2", "ωB97M-V": 19.5}, {"member": "TiCpBr", "ωB97M-V": 15.8}, {"member": "TiBr2", "ωB97M-V": 12.0}]}]}